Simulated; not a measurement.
{"formula": "BaPtIn", "space_group": "C2/m", "property": "optical response and colour of a metal", "method": {"name": "r²SCAN", "program": "dft", "known_error": "In our tests on 21 metals, its reflectance near 633 nm missed the measured one by 4 percentage points in the median, but by 19 to 28 in copper, TiN and AuAl₂, and in an earlier test by 38 in VN."}, "notes": ["The spectrum is that of independent particles, without local fields or spin–orbit coupling. The free electrons' damping isn't calculated, but taken as 0.1 eV. The transitions between bands are smeared by 0.1 eV, and their lifetimes, which would smooth peaks and dips, are left out.", "A reflectance is a flat surface's at normal incidence, and the colour is that of its mirror reflection in daylight. They and ε are means over polarisations. The film is free-standing and has that mean ε, and the sunlight is AM1.5G. The sphere is far smaller than the wavelength, and a value for a range is a mean over photon energy.", "The lowest plasmon is taken as the first energy at which ε₁ rises through zero with an ε₂ under 2, or under 5 if that zero is sharp. The strongest peak of energy loss can lie far higher. Over 8 eV ε₁ often grazes zero, so the plasmon can be many eV wide, and another zero could have counted. Its energy hasn't been tested against measurement."], "caution": "The crystal's structure or ground state is in some doubt; see the notes after the results.", "structure": {"cell": {"a": 12.663, "b": 4.665, "c": 6.014, "beta": 98.89}, "sites": [["Ba", "4i", 0.1232, 0, 0.3245], ["Pt", "4i", 0.2068, 0, 0.8715], ["In", "4i", 0.4016, 0, 0.1718]], "relaxed_in": "r²SCAN", "starting_structure": "a calculated one from the Alexandria database"}, "values": {"unscreened_plasma_energy_of_free_electrons_eV": 3.33, "least_unscreened_plasma_energy_over_polarisations_eV": 1.96, "polarisation_of_plasmon_and_onset": "in the direction in which the crystal conducts best", "lowest_plasmon_eV": 9.87, "interband_onset_eV": null, "reflectance_percent": {"450 nm": 44, "550 nm": 50, "633 nm": 53, "650 nm": 53}, "permittivity_at_633_nm": {"ε1": -3.5, "ε2": 12}, "interband_ε2": {"0.5 eV": 32, "0.75 eV": 38, "1 eV": 28, "1.25 eV": 27, "1.5 eV": 20, "2 eV": 11, "3 eV": 6.9, "5 eV": 5.0}, "plasmonic_quality_−ε1/ε2_at_633_nm": 0.31, "colour_CIELAB": {"L*": 76, "a*": -1, "b*": 6, "C*": 6}, "sunlight_absorbed_by_an_opaque_piece_percent": 45, "daylight_through_a_10_nm_film_percent": 39, "width_of_hyperbolic_range_eV": 0.0, "absorption_of_a_small_sphere_in_water_um2_per_um3": {"400 to 700 nm": 26, "700 to 1350 nm": 6.3}, "mean_interband_ε2_from_800_to_2500_nm": 29}, "ground_state": {"method": "r²SCAN", "program": "dft", "energy_above_hull_meV_per_atom": 18, "magnetic_order": "none"}, "notes_on_the_results": {"notes": ["The free electrons' plasma energy is 3.33 eV (4.5 along b, 3.1 perpendicular to the bc plane and 2.0 along c). The plasmon is given for light polarised in the direction in which the crystal conducts best. With the transitions between bands, the lowest plasmon lies at 9.87 eV, where that polarisation's ε₁ rises through zero and ε₂, with the free electrons' part, is 1.2.", "For light polarised in the direction in which the crystal conducts best, the ε₂ of the transitions between bands is already over 1 at 0.3 eV, the lowest energy that is looked at, so no onset is given. A clear window, in which it stays under 1 just above the plasmon, is looked for only where the plasmon lies under 5 eV.", "At 633 nm, by axis, ε is −11 + 11i along b, −2.9 + 12i at 39° from a and 2.9 + 11i at 30° from c. Depending on the polarisation, the reflectance runs from 40 to 68%, a contrast of 28 points.", "The absorption of a small sphere of it in water has no strong, clear peak between 0.5 and 5 eV, but rises to 89 μm² per μm³ by 5 eV. The sphere's plasmon needs ε₁ near −3.5 and a small ε₂.", "From 0.37 eV to 4.48 eV, ε₁ is negative for one polarisation and positive for another, and that is the widest of several such stretches. But to count as hyperbolic it has to be larger in size than ε₂ in both, and no such range is 0.05 eV wide. Within that stretch it comes nearest at 0.53 eV, where ε is −23 + 33i at 4° from a and 19 + 27i nearly perpendicular to the ab plane.", "The remaining notes are on the crystal's structure and ground state.", "The crystal lies 18 meV per atom above another structure of this formula, one from Alexandria in space group P2_13."]}, "run_times": {"this_property": ["r²SCAN single point with independent-particle optics (6 atoms, 360 k-points, 180-point k-mesh for the optics, 110 bands, k·p interpolation between the k-points): 3.2 min on 4 vCPUs (Intel Xeon)."]}}